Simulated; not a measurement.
{"formula": "Pd12GaSb3", "space_group": "P4/mmm", "property": "plasma frequency and Fermi velocity", "method": {"name": "r²SCAN", "program": "The DFT code and BoltzTraP2 26.3.1", "known_error": "In our tests on 28 metals, its plasma frequencies missed the measured ones by 13% in the median and were mostly too high, most of all in the magnets Fe and FeSn, at 1.7 and 2.6 times the measured."}, "notes": ["BoltzTraP2 interpolated the bands from 546 irreducible k-points. The sums over the Fermi surface are at 300 K, without spin–orbit coupling. The plasma frequency is Drude's, unscreened. All electrons are taken to have one mean free path λ, which isn't calculated. Correlations that make electrons heavier are left out."], "values": {"plasma_frequency_eV": 3.17, "rms_fermi_velocity_1e5_m_per_s": 3.55, "resistivity_times_mean_free_path_1e-16_ohm_m2": 19.1, "lowest_plasma_frequency_eV": 2.54, "highest_plasma_frequency_eV": 3.45, "resistivity_times_mean_free_path_along_best_axis_1e-16_ohm_m2": 16.1, "resistivity_times_mean_free_path_along_worst_axis_1e-16_ohm_m2": 30.1}, "structure": {"cell": {"a": 4, "c": 15.848}, "sites": [["Pd", "1a", 0, 0, 0], ["Pd", "1b", 0, 0, 0.5], ["Pd", "2g", 0, 0, 0.2481], ["Pd", "4i", 0, 0.5, 0.119], ["Pd", "4i", 0, 0.5, 0.3733], ["Ga", "1c", 0.5, 0.5, 0], ["Sb", "1d", 0.5, 0.5, 0.5], ["Sb", "2h", 0.5, 0.5, 0.2414]], "relaxed_in": "r²SCAN", "starting_structure": "a calculated one from the Alexandria database"}, "ground_state": {"method": "r²SCAN", "program": "dft", "energy_above_hull_meV_per_atom": 48, "magnetic_order": "none"}, "notes_on_the_results": {"notes": ["The plasma frequency is 3.45 eV in the ab plane and 2.54 along c, with a root mean square of 3.17. On their own k-mesh, these sums have 0.48 states per eV and atom at the Fermi level.", "The resistivity times λ is 16.1 × 10⁻¹⁶ Ω m² in the ab plane and 30.1 along c, with a harmonic mean of 19.1."]}, "run_times": {"this_property": ["r²SCAN single point with band energies, 7 runs (16 atoms, 196 k-points): from 8 s (bands at 98 k-points) to 68 s (bands at 320 k-points) on 16 vCPUs, summing to 3.6 min.", "BoltzTraP2, band interpolation and Boltzmann transport, 4 runs (16 atoms, 10 bands): from 3 s (40 irreducible k-points) to 5 s (546 irreducible k-points) on 4 vCPUs (Intel Xeon), summing to 16 s.", "Together these used 59 vCPU-minutes."]}}